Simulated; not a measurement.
{"material": "amorphous In₅₄Zn₄₆ oxide", "family": "amorphous oxide semiconductors", "design": {"base": "In", "second": "Zn", "second_percent": 46, "third": null, "third_percent": 0, "fourth": null, "fourth_percent": 0}, "nominal_atomic_percent": {"In": 23.79, "O": 55.95, "Zn": 20.26}, "method": "One cell of this glass, which learned potentials quenched from the melt and DFT then relaxed. One cell's values scatter about the glass's. Springs kept the hot anions from pairing. So fast a quench leaves more disorder than a real glass has, and the composition may really crystallise or unmix. VASP then calculated the cells in r²SCAN+rVV10 at one k-point, without spin. A cell counts as relaxed if no force is over 0.15 eV/Å. A learned potential proposes how the ions follow a strain or a field, and directions in which it slides are pinned. That can leave one cell's modulus a fifth too high. The moduli are Voigt's averages, an upper bound. Neighbours are counted within 1.32 times the cation's usual distance to its three nearest anions, and their means are over the cations. The mean bond length averages each kind of bond's median. The formation energy is from the elements' crystals and molecules, whose runs had their own cutoff and k-meshes, with no correction. The electrons' responses are plain r²SCAN's. ε∞ is from our DFT code, by perturbation theory on a 3×3×3 mesh, with the cells as VASP had relaxed them. The ions' part of κ is VASP's, with Born charges from a finite field at one k-point. The spectrum is VASP's, of independent electrons on a 3×3×3 mesh, with the empty bands raised by HSE06's shift. Tauc's line is fitted where α is 30,000 to 200,000 per cm, and no gap is given where it ends well below the cells' lowest transitions. The index is at 633 nm, from our DFT code's ε∞, with that spectrum's dispersion.", "check_against_measurements": {"summary": "Against measurements on dense films and bulk glasses of oxides and oxynitrides, this method's mean error, and its root-mean-square error in a change, were: density 1% low and 5% (45 cases); Young's modulus 18% low and 21% (29 cases); index 1% high and 3% (34 cases); dielectric constant κ 3% low and 37% (76 cases); Tauc gap 13% low and 23% (31 cases, and 1 with no value). Over amorphous materials of all sorts, they were 1% high and 2% for 50 bond lengths, and 1% high and 13% for 53 coordination numbers. No formation energy or thermal conductivity was compared. Those cases had ε∞ from VASP's finite field at one k-point, so the index and κ with our DFT code's ε∞ haven't been compared with measurements.", "properties": {"density": {"bar": "met", "least_change_taken_as_resolved": "12%"}, "Young's modulus": {"bar": "missed, with an error in a change of 21% (23% among films), against a bar of 11% and 64% for predicting no change", "least_change_taken_as_resolved": "26%"}, "refractive index": {"bar": "missed, with an error in a change of 4.1% among films, against a bar of 3.5% and 19% for predicting no change", "least_change_taken_as_resolved": "7%"}, "dielectric constant κ": {"bar": "missed, with an error in a change of 37% (45% among films), against a bar of 15% and 90% for predicting no change", "least_change_taken_as_resolved": "57%"}, "mean bond length": {"bar": "missed, with an error in a change of 2.7% among films, against a bar of 2% and 22% for predicting no change", "least_change_taken_as_resolved": "4%"}, "mean coordination number": {"bar": "missed, with an error in a change of 13% (15% among films), against a bar of 10% and 69% for predicting no change", "least_change_taken_as_resolved": "17%"}}}, "atoms_in_the_cell": {"In": 24, "O": 57, "Zn": 21}, "density_g_per_cm3": 6.483, "youngs_modulus_gpa": 116.538, "mean_coordination": 5.067, "mean_bond_length_angstrom": 2.099, "formation_energy_ev_per_atom": -1.693, "static_dielectric_constant": 14.522, "refractive_index": 2.225, "bulk_modulus_gpa": 126.918, "shear_modulus_gpa": 43.259, "electronic_dielectric_constant": 4.594, "hse06_gap_between_levels_at_gamma_ev": 1.823, "failures": [], "structure_from_the_learned_potential": {"cubic_cell_side_angstrom": 10.92, "positions_angstrom": {"In": [[5.218, 6.531, 3.843], [9.129, 8.13, 9.317], [3.735, 9.963, 3.344], [7.291, 3.272, 7.239], [3.579, 4.901, 6.99], [7.202, 6.517, 6.309], [6.941, 1.136, 9.844], [10.84, 4.497, 2.099], [5.791, 6.207, 9.397], [6.561, 0.559, 5.869], [5.259, 3.581, 1.448], [10.42, 4.46, 5.996], [4.075, 1.285, 7.512], [7.853, 6.549, 1.226], [7.226, 9.145, 3.909], [7.857, 3.747, 3.614], [2.003, 7.265, 4.245], [1.985, 1.689, 1.646], [4.092, 8.458, 6.383], [2.973, 8.2, 9.428], [10.549, 2.675, 9.78], [3.495, 6.355, 1.163], [0.427, 7.771, 1.214], [5.971, 9.056, 0.866]], "O": [[1.92, 7.044, 10.883], [10.617, 9.118, 10.727], [0.522, 1.328, 0.302], [3.679, 7.815, 2.833], [9.837, 6.449, 1.831], [2.7, 9.182, 5.008], [5.917, 7.944, 5.329], [7.06, 4.757, 1.89], [7.62, 1.166, 7.786], [5.539, 2.328, 6.371], [4.255, 5.025, 2.64], [8.541, 4.976, 6.941], [7.324, 10.235, 2.043], [2.395, 6.058, 8.315], [7.675, 5.614, 10.242], [10.843, 10.484, 5.428], [9.687, 4.843, 4.021], [5.134, 10.326, 7.07], [2.965, 3.145, 8.087], [4.544, 4.853, 10.685], [5.721, 4.977, 7.632], [7.977, 8.352, 0.139], [7.312, 7.602, 8.182], [4.81, 7.545, 10.887], [5.569, 10.624, 4.156], [2.007, 8.68, 7.555], [9.599, 9.475, 7.867], [8.891, 0.568, 10.435], [3.206, 3.627, 5.178], [0.182, 2.503, 5.637], [5.949, 10.195, 10.004], [4.909, 1.692, 9.347], [8.613, 7.73, 5.006], [0.479, 6.385, 5.607], [1.324, 3.101, 2.998], [3.601, 6.443, 5.456], [9.993, 10.745, 2.356], [2.392, 0.965, 6.4], [2.107, 0.438, 3.31], [1.615, 5.866, 2.582], [8.525, 3.263, 9.372], [6.554, 7.611, 2.535], [2.666, 10.18, 10.05], [4.59, 10.611, 1.541], [3.628, 2.342, 0.683], [8.218, 10.529, 5.172], [10.442, 6.589, 8.823], [4.658, 7.752, 8.259], [0.434, 4.25, 0.02], [0.432, 8.296, 3.247], [0.132, 3.975, 8.054], [5.936, 2.574, 3.264], [6.646, 2.179, 0.687], [9.211, 3.138, 1.806], [6.42, 5.031, 4.811], [8.152, 2.464, 5.318], [0.22, 1.026, 8.553]], "Zn": [[7.929, 3.698, 0.325], [9.714, 1.376, 1.378], [1.199, 2.335, 7.4], [4.143, 0.347, 10.647], [9.116, 5.141, 8.86], [1.502, 10.171, 6.464], [3.756, 3.294, 9.837], [9.317, 0.346, 8.4], [9.436, 9.196, 6.012], [0.4, 10.244, 3.565], [1.081, 5.374, 9.538], [6.148, 0.828, 2.396], [1.88, 1.983, 4.729], [0.794, 10.643, 10.023], [8.975, 9.942, 0.882], [5.107, 3.405, 4.788], [6.096, 9.162, 8.406], [0.893, 7.077, 7.389], [9.649, 1.17, 5.3], [2.603, 4.469, 3.559], [9.974, 6.834, 3.973]]}}, "structure_relaxed_by_dft": {"cubic_cell_side_angstrom": 10.889, "positions_angstrom": {"In": [[5.198, 6.502, 3.837], [9.11, 8.11, 9.293], [3.732, 9.933, 3.339], [7.267, 3.267, 7.227], [3.566, 4.892, 6.98], [7.181, 6.496, 6.293], [6.938, 1.136, 9.814], [10.799, 4.482, 2.101], [5.782, 6.195, 9.37], [6.544, 0.571, 5.847], [5.241, 3.559, 1.447], [10.385, 4.448, 5.974], [4.06, 1.284, 7.5], [7.82, 6.525, 1.222], [7.202, 9.11, 3.903], [7.829, 3.731, 3.602], [1.991, 7.244, 4.239], [1.974, 1.667, 1.634], [4.081, 8.443, 6.366], [2.973, 8.178, 9.404], [10.522, 2.662, 9.737], [3.485, 6.332, 1.157], [0.421, 7.745, 1.212], [5.956, 9.038, 0.862]], "O": [[1.913, 7.027, 10.854], [10.593, 9.089, 10.693], [0.514, 1.331, 0.287], [3.658, 7.79, 2.822], [9.801, 6.43, 1.814], [2.68, 9.155, 4.994], [5.897, 7.923, 5.314], [7.02, 4.744, 1.889], [7.606, 1.143, 7.753], [5.513, 2.331, 6.367], [4.235, 5.002, 2.636], [8.519, 4.967, 6.924], [7.315, 10.198, 2.046], [2.397, 6.042, 8.301], [7.658, 5.585, 10.207], [10.812, 10.457, 5.417], [9.651, 4.828, 4.007], [5.115, 10.301, 7.05], [2.945, 3.136, 8.07], [4.541, 4.848, 10.66], [5.706, 4.963, 7.611], [7.947, 8.319, 0.134], [7.306, 7.584, 8.155], [4.796, 7.527, 10.861], [5.555, 10.591, 4.15], [2.003, 8.659, 7.547], [9.621, 9.429, 7.842], [8.88, 0.553, 10.403], [3.175, 3.619, 5.184], [0.17, 2.497, 5.606], [5.941, 10.17, 9.974], [4.924, 1.713, 9.314], [8.581, 7.702, 4.991], [0.482, 6.365, 5.588], [1.31, 3.084, 2.975], [3.591, 6.424, 5.441], [9.973, 10.727, 2.359], [2.399, 0.954, 6.371], [2.118, 0.434, 3.294], [1.601, 5.848, 2.57], [8.484, 3.225, 9.332], [6.523, 7.583, 2.528], [2.671, 10.163, 10.02], [4.58, 10.589, 1.539], [3.609, 2.35, 0.677], [8.195, 10.497, 5.152], [10.42, 6.577, 8.808], [4.653, 7.724, 8.232], [0.38, 4.253, 0.019], [0.425, 8.272, 3.236], [0.118, 3.972, 8.032], [5.913, 2.565, 3.265], [6.634, 2.158, 0.698], [9.163, 3.135, 1.81], [6.408, 5.013, 4.8], [8.117, 2.462, 5.306], [0.23, 1.021, 8.507]], "Zn": [[7.902, 3.697, 0.314], [9.666, 1.379, 1.37], [1.201, 2.331, 7.354], [4.144, 0.373, 10.617], [9.107, 5.116, 8.838], [1.488, 10.147, 6.469], [3.752, 3.296, 9.801], [9.302, 0.335, 8.346], [9.417, 9.163, 5.99], [0.418, 10.216, 3.562], [1.088, 5.369, 9.531], [6.151, 0.832, 2.39], [1.867, 1.963, 4.709], [0.789, 10.61, 9.981], [8.962, 9.894, 0.891], [5.075, 3.397, 4.781], [6.092, 9.142, 8.375], [0.879, 7.062, 7.373], [9.61, 1.16, 5.264], [2.587, 4.444, 3.551], [9.94, 6.819, 3.954]]}}, "run_times": ["melt and quench on the learned potential PET-MAD-S 1.6, 6 runs (100 to 102 atoms): 5,627 to 13,929 s each on 4 vCPUs (AMD EPYC, Intel Xeon).", "r²SCAN response to a field in our DFT code, 4 runs (100 to 102 atoms): 29 to 33 s each on one H100."]}